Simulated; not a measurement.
{"fragment": "RhCp(CO)2", "formula": "RhC7H5O2", "abbreviations": {"Cp": "cyclopentadienyl, C5H5"}, "face": "MnP-type RhSi(011)", "about": "Part of a network of reactions for the thermal atomic layer deposition of RhSi on itself. The slab was cut from the crystal at rev-vdW-DF2's lattice (a = 5.570, b = 3.107, c = 6.393 Å), and is 7.0 Å thick, with its lowest 50% of atoms held and Si outermost. In rev-vdW-DF2 it had the lowest surface energy of 38 endings of 9 low-index faces that aren't polar, each in its smallest cell, at chemical potentials midway between those of the film's equilibria with its two neighbouring solids. In rev-vdW-DF2's tests of this slab with Cl, CO and an adatom, a finer k-mesh than the energies' moved an energy of adsorption by up to 0.02 eV (1.2%), and more held layers by 0.05 eV (3.8%), where the percentages are of those energies' mean size. The film is taken to be this form of the crystal, though it may grow in another, or be amorphous.", "method": "Plane-wave PAW DFT. rev-vdW-DF2 made the structures and vibrations, from starts that learned potentials proposed, and r²SCAN+rVV10, optB88-vdW and RPBE are single points on those structures. optB88-vdW is close kin to rev-vdW-DF2, so their agreement shows little, and RPBE has no dispersion, so it binds large fragments too weakly. A star marks what is adsorbed. Each fragment is alone in its cell on a clean face, where a film that grows is crowded and rough. Energies are electronic, with no zero-point energy unless they say so. The slab is Rh48Si48, with its lowest 48 atoms held, in a cell of 1.58 nm² by 25 Å, with a dipole correction. Its k-mesh is 2×2 shifted for structures and 2×2 shifted for energies, which are extrapolated from a Gaussian smearing of 0.2 eV. Each energy had a search for lower electronic states. rev-vdW-DF2's also tested for a magnet, and the other methods have spin only where it found one. Free molecules and solids were relaxed in rev-vdW-DF2 too, in cells and meshes of their own, and each method has one cutoff for them and the slab. Atoms count as bonded within 1.22 times the sum of their covalent radii plus 0.1 Å, and hollows of different stacking aren't told apart. Wavenumbers are with the slab held still, so by the reduced mass the stretch of a bond to one of its atoms is too low, by up to about half where that atom is much the lighter.", "search": "The learned potential PET-MAD relaxed 112 starts, which were made by bringing the free molecule down onto the face, and as that could put its centre on the slab, 72 more that were docked. It then tried 96 changes to the lowest. Another learned potential relaxed 144 more starts. DFT relaxed 4 of the proposed structures.", "known_errors": ["Against 9 binding energies of H, O and small molecules on Ru, Rh and Ir, derived from measurements, the mean absolute error was 0.33 eV (29% of the mean size) in rev-vdW-DF2, 0.49 (43%) in r²SCAN+rVV10, 0.33 (29%) in optB88-vdW and 0.29 (25%) in RPBE. In rev-vdW-DF2, all of them were too strong. RPBE's error is mostly that of NH₃ and two alkanes, which it binds too weakly or not at all. In rev-vdW-DF2, 7 differences between them of over 0.2 eV (0.61 on average) were 25% off, and 100% had the right sign. So rev-vdW-DF2 missed our pass mark (0.2 eV and 25%, with differences under 50% off and 85% right in sign). Trends between faces are barely tested. No measured case had a halogen, a precursor or a large ligand, or was on Mo or a compound.", "In all 26 whole reactions that were checked against tabulated enthalpies (of metal halides, carbonyls and RuO₄), all four methods put the way from the gaseous precursor to the film too far uphill, by a mean 1.6 to 1.9 eV a molecule (47% to 57% of the mean size). Their spread doesn't show this error, and how it's shared among the steps is unknown.", "A random 75 early fragments were searched again, about three times as hard and from another seed. In rev-vdW-DF2 that found a state over 0.1 eV lower (3% of a mean formation energy) in 6 of them, by at most 0.8 eV. The larger ones among them had had about 50 to 65 starts on PET-MAD, where later ones have 112."], "adsorption_energy_eV": {"reaction": "RhCp(CO)2(g) → RhCp(CO)2*", "rev-vdW-DF2": -1.97, "r²SCAN+rVV10": -2.22, "optB88-vdW": -2.02, "RPBE": -0.45, "range": "1.77 eV, 106% of their mean size (0.25 eV without RPBE)", "signs": "agree"}, "formation_energy_eV": {"reaction": "Rh(solid) + 7 CH4(g) + 2 H2O(g) → RhCp(CO)2* + 13.5 H2(g)", "rev-vdW-DF2": 8.19, "r²SCAN+rVV10": 9.23, "optB88-vdW": 7.96, "RPBE": 10.13, "range": "2.17 eV, 24% of their mean size (1.27 eV without RPBE)", "signs": "agree"}, "desorption": {"about": "Whole, by detailed balance with an ideal gas, assuming that every collision sticks with no barrier, on 15 sites a nm². It may react sooner. The adsorbate's atoms vibrate harmonically on a rigid slab, with imaginary modes and those under 50 cm⁻¹ raised to that, which understates the entropy of what is loosely bound.", "°C": [200, 300, 400], "rev-vdW-DF2_zero_point_change_on_adsorbing_eV": -0.01, "free_energy_of_adsorption_at_10_Pa_eV": {"rev-vdW-DF2": [-0.54, -0.25, 0.04], "r²SCAN+rVV10": [-0.79, -0.5, -0.21], "optB88-vdW": [-0.59, -0.3, -0.01]}, "log10_rate_constant_per_s": {"rev-vdW-DF2": [-2.0, 1.5, 3.9], "r²SCAN+rVV10": [-4.7, -0.7, 2.1], "optB88-vdW": [-2.5, 1.1, 3.6], "range": [2.7, 2.2, 1.8]}, "unbound_at_this_structure_or_too_weakly_bound_for_a_rate_in": ["RPBE"]}, "in_rev-vdW-DF2": {"bonded": "Rh to 2 Rh and 1 Si; C to 1 Rh (×2)", "bonds_to_the_slab_Å": {"Rh1–Si(s)": [2.37], "Rh1–Rh(s)": [2.83, 2.88], "C12–Rh(s)": [2.03], "C14–Rh(s)": [2.03]}, "own_bonds_Å": {"Rh1–C2": 2.31, "Rh1–C4": 2.33, "C2–C4": 1.43, "Rh1–C6": 2.28, "C4–C6": 1.43, "Rh1–C8": 2.29, "C6–C8": 1.44, "Rh1–C10": 2.3, "C2–C10": 1.44, "C8–C10": 1.42, "Rh1–C12": 2.05, "C12–O13": 1.18, "Rh1–C14": 2.03, "C14–O15": 1.19}, "bader_charge_e": -0.41, "bader_charges_e": {"Rh1": 0.26, "C2": -0.1, "C4": -0.09, "C6": -0.1, "C8": -0.08, "C10": -0.07, "C12": 0.81, "O13": -1.12, "C14": 0.8, "O15": -1.12}, "work_function_eV": {"clean": 4.84, "with_it": 4.39}, "d_band_centre_of_the_bonded_atoms_when_clean_eV": -2.06, "largest_move_of_a_slab_atom_Å": 0.46, "wavenumbers_cm-1": "39 48 57 71 87 97 120 158 220 225 253 278 294 363 374 408 438 456 535 565 577 784 796 811 812 818 889 891 985 999 1036 1042 1103 1246 1321 1328 1399 1417 1750 1800 3122 3136 3142 3149 3163", "poses_and_their_eV_above_it_on_the_structures_mesh": [["Rh to 2 Rh and 1 Si; C to 1 Rh (×2)", 0.0], ["Rh to 1 Rh and 1 Si; C to 1 Rh", 0.22]], "structure_Å": "Rh1 0.00 0.00 2.06; C2 1.87 0.07 3.42; H3 2.76 0.64 3.15; C4 1.63 -1.30 3.11; H5 2.31 -1.97 2.59; C6 0.34 -1.64 3.61; H7 -0.15 -2.61 3.53; C8 -0.20 -0.49 4.29; H9 -1.16 -0.43 4.78; C10 0.75 0.57 4.16; H11 0.62 1.58 4.53; C12 -0.35 1.97 1.59; O13 -0.63 2.88 2.29; C14 -1.88 -0.58 1.54; O15 -2.85 -0.73 2.20; Rh(s) -1.25 -1.00 -0.34; Rh(s) 0.33 1.55 -0.28; Si(s) 1.17 -0.71 0.13"}, "doubts": ["Some of these results are doubtful; see the notes after them."], "notes_on_the_results": {"doubts": ["In DFT 1 of its 4 starts didn't stay whole, and the lowest of those became Rh(CO)2* + (Cp)*, so this minimum may be a high and short-lived one, whose energy is no guide to how strongly the face binds it."]}, "run_times": ["a search for a fragment's poses with the learned potential PET-MAD (111 atoms): 2,179 s on 16 vCPUs (AMD EPYC).", "relaxations with a learned potential, and not DFT (111 atoms): 48 s on one shared H100.", "rev-vdW-DF2 relaxation of a slab, 5 runs (96 to 111 atoms): 34 to 1,082 s each on 16 vCPUs (AMD EPYC).", "rev-vdW-DF2 single point on a slab, with a search for lower electronic states, 3 runs (96 to 111 atoms): 30 to 342 s each on 16 vCPUs (AMD EPYC).", "r²SCAN+rVV10 single point on a slab, with a search for lower electronic states, 2 runs (96 to 111 atoms): 138 to 238 s each on 16 vCPUs (AMD EPYC).", "optB88-vdW single point on a slab, with a search for lower electronic states, 2 runs (96 to 111 atoms): 26 to 53 s each on 16 vCPUs (AMD EPYC).", "RPBE single point on a slab, with a search for lower electronic states, 2 runs (96 to 111 atoms): 19 to 31 s each on 16 vCPUs (AMD EPYC).", "rev-vdW-DF2 force constants of an adsorbate by finite differences in the DFT code, 3 runs (111 atoms): 536 to 1,001 s each on 16 vCPUs (AMD EPYC)."]}